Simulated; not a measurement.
{"film": "Ir", "face": "Ir(100)", "precursor": "Ir(cod)Cp", "co_reactants": ["H2"], "abbreviations": {"cod": "1,5-cyclooctadiene, C8H12", "CpH": "cyclopentadiene, C5H6", "Cp": "cyclopentadienyl, C5H5"}, "about": "A calculated cycle of thermal atomic layer deposition (ALD), in growth on one face of the film itself, so it says nothing of nucleation on another material. Its values are calculated, and use a measurement only where they say so. The precursor and the process may never have been tried, and volatility wasn't calculated. * marks an adsorbed species, (g) a gas and (s) a solid. Formulas show which atoms are joined, and no multiple bonds.", "caveat": "In rev-vdW-DF2's tests of this slab with Cl, CO and an adatom, a finer k-mesh than the energies' moved an energy of adsorption by up to 0.009 eV (0.5%), a wider cell (where the site was the same) by 0.02 eV (0.9%), and more held layers by 0.06 eV (3.3%), where the percentages are of those energies' mean size. This face is as it was cut. A real clean Ir(100) takes on a denser, nearly hexagonal top layer, which many adsorbates undo, and which wasn't calculated.", "series": ["Thermal ALD on Ir(100) with H2, in which the metal's precursor changes", "Thermal ALD on Ir(100) from Ir(cod)Cp, in which the co-reactant changes", "Thermal ALD from Ir(cod)Cp and H2, in which the film or its face changes"], "conditions": "Ir(cod)Cp at 10 Pa for 2 s, then H2 at 100 Pa for 10 s, each followed by 5 s in vacuum.", "method": {"slab": "The slab was cut from the crystal at rev-vdW-DF2's lattice (a = 3.859 Å), and is 7.7 Å thick, with its lowest 60% of atoms held. In rev-vdW-DF2 its surface energy is 22% above that of the lowest face that was tried, (111).", "dft": "Plane-wave PAW DFT in our DFT code. Each adsorbed fragment and each step was calculated alone on a slab about 11 to 14 Å wide. Learned potentials proposed poses and paths, and rev-vdW-DF2 gave the structures and the adsorbates' harmonic vibrations. r²SCAN+rVV10, optB88-vdW and RPBE are single points on those. optB88-vdW is close kin to rev-vdW-DF2, so their agreement shows little. RPBE has no dispersion, and can leave a molecule unbound on those structures, which acts as a false barrier to its landing, so its kinetics means little for bulky precursors.", "network": "The steps were listed by rule: the loss of each ligand, the scissions of small fragments, chosen transfers of H and of ligands, and the ways to volatile products. A step outside that list may be faster. A metal complex or silane that any of our cycles doses is taken only in the pose in which it lands, even where a step makes it on the face. Some have a form that is lower by 0.2 to about 2 eV, so such a step can be far too slow. A larger ligand breaks down only by the one or two routes that a rough search with the learned potential PET-MAD found easiest, and takes H in one order. That choice matters: for one Ru precursor, adding other cycles' carbon fragments cut the growth 7 to 600 times, and the precursor's own deposition thousands of times.", "rates": "Harmonic transition-state theory, on the adsorbates' own modes less a saddle's lowest, with those under 50 cm⁻¹ raised to that, and ideal gases with their full entropy. There's no tunnelling, and equivalent paths count once. Diffusion and a molecule's landing in its adsorbed state are assumed to have no barrier. An atom joins or leaves a solid, with no barrier, as a bare adatom. On a flat face a lone one usually lies well above the solid, so the last ligand may leave more easily at a real step or island. A metal atom can also do so with one of the face's O, as at a kink, and in a further run with one halogen. Either can give etching, which may or may not be real. Where DFT's layers of a compound film's own elements, or of Al or Zn, gather into islands, atoms also pass straight between those and the solids, which can speed etching as well as growth, though a step's values are a lone adatom's. Other atoms first have to leave theirs.", "simulation": "Our own mean-field rate equations, with 15 sites a nm² and nothing fitted to measurements, ran from the clean face for up to 100 cycles. Residues can go on building up for thousands, so even a growth that isn't marked as still changing may later fall, or stop. By-products never return, one with a metal, Si or B but no C or H leaves no faster than its vapour pressure in that functional allows (where it isn't also a reactant, and the calculated solids and 100 Pa of O2 can make it up; RPBE's is often many powers of ten above the others', and can give false etching), and the face keeps its structure. In a cycle, residues stay on top and block the face, and a solid that their chemical potentials favour is only noted. The precursor was also run by itself, on the steps that all its cycles on this face share, and once more with its metal's carbides, nitrides, oxides and phosphides free to grow and one atomic layer of the film within reach. Any carbon of its own can also become graphite, with no barrier, in a third such run, and in no other. In those three its own O, and its N except on a nitride, are crowded as its other fragments are. No other solid has a surface of its own, so the model can miss the growth of an oxide that ends a real window. The cycles ended sooner only where they repeated exactly, or were very slow to integrate. Any others are marked as still changing if their deposit varied by over 5% plus 0.005 atoms a nm² in the last 30, unless they swing. A swing's mean can depend on the time steps. Bare foreign adatoms that are under 1e-20 a site name no solid, unless the face also holds islands of them, or bare carbon chains.", "crowding": "A fragment's binding weakens as in DFT's layers of it, or of one with the same two or more atoms other than H, and steeply beyond the densest, which a small cell can make too sharp for a large ligand. Any other, and NH3, is raised by the layer's spreading pressure times its van der Waals footprint, and if it's volatile by at most its binding. Any attraction in DFT's layers is left out, unless single atoms gather into islands. A gas with a calculated vapour pressure counts as volatile above 1e-4 Pa, a sharp switch that can itself start or stop the growth. Only this cycle's own layers lend their curves, so another cycle on this face may crowd the same fragment differently. A molecule that may lie on top of the layer takes almost no room, so one that evaporates slowly can pile up past a layer. A metal complex's saddle is raised as its reactants are, and any other by the mean of its two sides. There are no hydrogen bonds between unlike species, so NH3 and H2O are hindered too much. In 5678 of our rev-vdW-DF2 calculations of a fragment or a saddle in a layer of another, made after this rule was chosen, the mean rise was 0.52 eV, and 0.80 eV by this rule, whose mean error was 0.50 eV (77% of the rises' mean size). 40% of those layers were of O, CO, Cl or F, and 75% on pure metals. A full layer can jam, since a step's products need their whole size in it, which can give a false lack of growth. Growth can be very sensitive to those sizes: making one residue 7% smaller cut one cycle's a hundredfold, and giving fragments that differ only in H their own sizes, in place of one, moved some onsets by over 200 K, in several functionals alike. The model also assumes that H crowds only H, that bare metal atoms crowd only each other, that a co-reactant's own O, N, halogen, Si, B, Al or Zn species crowd only each other (but for O beside a halide or oxide precursor), and that all the rest crowd each other. In DFT's layers those groups do crowd each other. The assumption stands in for a real layer's defects and for reactions on top of it, so the groups' amounts can add up to more than a real face holds. One further run has a single group. Where a layer was calculated in two cells, and its lone fragment binds more strongly in the wider one than in the narrower, that gain is left out, as is any smaller repulsion."}, "checks_against_measurements": ["This model missed our pass mark against published processes (70% of each outcome right, and temperatures within 50 K, better than guessing their median and 75% in order). So did an earlier version, whose cases guided its changes. It ran at its own doses, on flat faces, and is fitted to no case, but wasn't built blind to any. Growth counted, self-limited or not, at any temperature that the paper tried, unless one foreign solid stayed favoured. The figures are rev-vdW-DF2's. Its new cases are too few for a pass. Of 6 processes that grew the metal, it grew it in 3, but all of those are just old cases with one more dose. In 6 that grew an oxide or a nitride, it grew no metal, but nothing else either. For 7 precursors, its temperatures of decomposition were a mean 219 K from the published ones (42% of the absolute temperature; +162 K with its sign), or 120 K (23%; +40 K) if their carbon can become graphite, against 85 K for guessing their median. Many of the published ones are only upper bounds, and one is disputed. On the old cases, which are no test of the changes, it grew the metal in 19 of the 24 that did (RPBE in 4, and rev-vdW-DF2 in 2 if every adsorbate crowds every other), and wrongly in 3 of the 11 that didn't. It was off by 78 K (16%; +58 K) in 18 lowest reported temperatures of growth, against 47 K for guessing, and by 267 K (50%; +255 K) in 8 of decomposition, or 126 K (24%; +37 K) with graphite, against 86 K. Temperatures outside 50 to 650 °C count as those ends, and without graphite 9 of the 15 precursors didn't decompose below 650 °C. Most of the processes that grew the metal burn the ligands of Ru, Rh or Ir, and none confirms the model's growth from a chloride, or of a silicide or an aluminide.", "The model also missed our pass mark on published processes for Co, Cu, Ni, Pt, W and four nitrides, with no silicide or aluminide among them. They were listed beforehand, but the model was then changed after runs on closely related cycles, and a few weren't calculated. In rev-vdW-DF2 it grew the metal in 13 of 15 that did (7 if every adsorbate crowds every other, and 4 in RPBE), though two of those were only a Cu precursor's own decomposition. The count stayed at 13 until more of nitrogen's steps were added, which made it 14, but that came after these results had been seen, so the gain is no test. It grew the metal in just 2 of 12 more that had been set aside as poorer tests. It grew a conducting nitride in 2 of 10 that did, and only from 450 °C. Of 28 that gave an oxide, another nitride or nothing, it wrongly grew the conductor in 11 (4 with that crowding), and nothing in 14. With O₂ or O₃ as the only co-reactant, all 12 processes of Co, Cu, Ni and W really gave oxides, but it gave the metal in 7. It was off by a mean 122 K (23% of the absolute temperature; +89 K with its sign) in 11 lowest reported temperatures of growth, most of all on the nitrides, against 79 K for guessing their median. In 11 temperatures of decomposition, many only bounds and none on Cu or Ni, it was off by 264 K (51%; +264 K), or 135 K (26%; +84 K) with graphite, against 66 K. Those figures count as 650 °C the 2 that didn't grow below that, and the 7 that didn't decompose (1 with graphite).", "Against the tabulated enthalpies of 26 whole reactions of 12 precursors (halides, carbonyls and RuO₄), for each molecule of precursor, the mean absolute error was 1.57 eV (47% of the mean size) in rev-vdW-DF2, 1.59 (47%) in r²SCAN+rVV10, 1.94 (57%) in optB88-vdW and 1.76 (52%) in RPBE. Every one was too far uphill in every method, so the methods' spread doesn't show this error. VASP repeated three of them in all but RPBE, and was a further 0.05 to 0.36 eV uphill (2% to 13% of the error). In rev-vdW-DF2, 93 differences between them of over 0.3 eV (5.1 on average) were 15% off, and 95% had the right sign. So rev-vdW-DF2 missed our pass mark (0.5 eV and 15%). For 3 that burn two precursors' ligands, the mean absolute error was 5.53 eV (8.9% of the mean size) in rev-vdW-DF2, 4.46 (7.1%) in r²SCAN+rVV10, 5.67 (9.1%) in optB88-vdW and 4.88 (7.8%) in RPBE. So rev-vdW-DF2 missed our pass mark (the same).", "Against 15 barriers of small molecules on Ru, Rh, Ir and NiAl, derived from measurements (three are those of functionals that match molecular beams, one of them RPBE), the mean absolute error was 0.41 eV (46% of the mean size) in rev-vdW-DF2, 0.50 (55%) in r²SCAN+rVV10, 0.35 (39%) in optB88-vdW and 0.16 (18%) in RPBE. On average rev-vdW-DF2 put the 7 from the gas 0.56 eV (77%) too low, the 5 splittings on the surface 0.29 eV (31%) too low and the 3 recombinations 0.28 eV (22%) too high. In rev-vdW-DF2, 29 differences between them of over 0.2 eV (0.87 on average) were 58% off, and 86% had the right sign. So rev-vdW-DF2 missed our pass mark (0.2 eV and 25%, with differences under 50% off and 85% right in sign). RPBE met it. Trends between faces are barely tested. No measured case had a halogen, a precursor or a large ligand, or was on Mo or a silicide.", "Against 9 binding energies of H, O and small molecules on Ru, Rh and Ir, derived from measurements, the mean absolute error was 0.33 eV (29% of the mean size) in rev-vdW-DF2, 0.49 (43%) in r²SCAN+rVV10, 0.33 (29%) in optB88-vdW and 0.29 (25%) in RPBE. In rev-vdW-DF2, all of them were too strong. RPBE's error is mostly that of NH₃ and two alkanes, which it binds too weakly or not at all. In rev-vdW-DF2, 7 differences between them of over 0.2 eV (0.61 on average) were 25% off, and 100% had the right sign. So rev-vdW-DF2 missed our pass mark (0.2 eV and 25%, with differences under 50% off and 85% right in sign). Trends between faces are barely tested. No measured case had a halogen, a precursor or a large ligand, or was on Mo or a compound."], "this_network": {"fragments": 82, "steps": {"with a saddle": 97, "with no saddle on their lowest proposed path": 2, "with an estimated top": 5, "dropped, since a fragment of theirs falls apart by itself": 1, "left out for want of a value": 1}, "layers": 9, "left_out": ["C2H5* → CH3* + CH2*"]}, "how_steps_are_given": "Each functional's list is the reaction energy and the barrier (electronic, in eV), and log10 of the rate constant per second at 200, 300 and 400 °C. All are for the bare face, and count from reactants that lie apart, so crowding changes them. A rate is the constant times each reactant's coverage, and a landing's is for one site at its dose's pressure. The bonds and the prefactor are rev-vdW-DF2's, and the prefactor goes with the electronic barrier at 300 °C. The lists of fastest steps rank only scissions, chosen transfers and desorption, and not additions or most other reverse steps, which may be faster.", "cycle": {"simulation": "rev-vdW-DF2's at 350 °C", "outcome": "self-limited growth", "its last cycle's balance for each Ir atom, to two figures, without traces but with side reactions, which an endless supply of gas can make huge": "Ir(cod)Cp(g) + 17 H2(g) → Ir(s) + 0.07 C2H4(g) + 13 CH4(g)", "route": "One closed route along that cycle's net flows, for one unit of Ir. Others run beside it, so its net reaction needn't be the balance.", "net": {"reaction": "Ir(cod)Cp(g) + 35/2 H2(g) → Ir(s) + 13 CH4(g)", "electronic energy, and free energy at 200, 300 and 400 °C with each gas at 1 bar, in eV": {"rev-vdW-DF2": [-14.33, -9.67, -9.22, -8.72], "r²SCAN+rVV10": [-16.05, -11.38, -10.94, -10.43], "optB88-vdW": [-14.33, -9.66, -9.21, -8.71], "RPBE": [-16.18, -11.52, -11.07, -10.56]}, "agreement": "The functionals agree on the sign at 300 °C, where they differ by up to 1.86 eV, or 18% of its mean size.", "by_other_methods": {"about": "Enthalpy at 298 K, partly from measurement. The gases and the solid's free atoms are in each method, in Gaussians, with rev-vdW-DF2's vibrations. The atoms condense by their elements' measured enthalpies of sublimation (CRC Handbook, 2000), and a compound forms from its elements in rev-vdW-DF2. It has no spin–orbit coupling, whose lowering of a heavy atom would put deposition further downhill. No rate or simulation uses it. Against the tabulated enthalpies of 12 reductions of gaseous halides and oxides by H₂, the mean absolute error was 0.46 eV (20% of the mean size) in ωB97M-V, 0.55 (23%) in ωB97M(2) and 0.35 (15%) in CCSD(T). So ωB97M-V missed our pass mark (0.5 eV and 15%). On the 26 reactions by which the slabs' methods were checked, the mean absolute error was 0.72 eV (21% of the mean size) in ωB97M-V, 0.85 (25%) in ωB97M(2) and 0.32 (9.4%) in CCSD(T). On the 3 that burn ligands, the mean absolute error was 1.68 eV (2.7% of the mean size) in ωB97M-V, 1.68 (2.7%) in ωB97M(2) and 0.32 (2.1%) in CCSD(T) (on the 1 that gave a value). No scored case had Rh or Ir.", "enthalpy_at_25_°C_eV": {"CCSD(T)": -12.25, "ωB97M-V": -12.94, "ωB97M(2)": -12.07}}}, "doses": [{"dose": "Ir(cod)Cp", "sum": "Ir(cod)Cp(g) → Ir(s) + CCHCHCCCHCHC* + CHCCHC* + 11/2 H2(g) + C*", "steps": [{"step": "Ir(cod)Cp(g) → Ir(cod)(Cp)*", "rev-vdW-DF2": [-1.78, 0.0, 3.6, 3.6, 3.5], "r²SCAN+rVV10": [-2.21, 0.0, 3.6, 3.6, 3.5], "optB88-vdW": [-1.71, 0.0, 3.6, 3.6, 3.5], "RPBE": [-0.07, 0.0, -0.5, -0.5, -0.5]}, {"step": "Ir(cod)(Cp)* → Ir(cod)* + (Cp)*", "note": "Its top is the highest of several saddles.", "rev-vdW-DF2": [-3.95, 0.22, 10.1, 10.4, 10.7], "r²SCAN+rVV10": [-4.2, 0.21, 10.1, 10.5, 10.7], "optB88-vdW": [-3.96, 0.22, 10.1, 10.5, 10.7], "RPBE": [-3.29, 0.19, 10.4, 10.7, 10.9], "bonds_at_the_saddle": "Ir–C 2.33 Å", "log10_prefactor": 12.4}, {"step": "Ir(cod)* → Ir(cyclo[CCH2CH2CHCHCH2CH2CH])* + H*", "rev-vdW-DF2": [-0.24, 0.55, 8.3, 9.1, 9.6], "r²SCAN+rVV10": [-0.46, 0.46, 9.3, 9.9, 10.3], "optB88-vdW": [-0.04, 0.7, 6.7, 7.7, 8.4], "RPBE": [0.33, 0.92, 4.4, 5.8, 6.8], "bonds_at_the_saddle": "C–H 1.43 Å", "log10_prefactor": 13.9}, {"step": "Ir(cyclo[CCH2CH2CHCHCH2CH2CH])* → Ir* + cyclo[CCH2CH2CHCHCH2CH2CH]*", "note": "In DFT further bonds parted beyond its top.", "rev-vdW-DF2": [0.47, 2.0, 3.9, 5.3], "r²SCAN+rVV10": [0.46, 1.11, 2.6, 4.5, 5.7], "optB88-vdW": [0.44, 1.26, 1.0, 3.1, 4.6], "RPBE": [0.76, 1.67, -3.3, -0.5, 1.6], "bonds_at_the_saddle": "Ir–C 2.31 Å", "log10_prefactor": 14.2}, {"step": "cyclo[CCH2CH2CHCHCH2CH2CH]* → cyclo[CCCH2CH2CHCHCH2CH2]* + H*", "rev-vdW-DF2": [-0.8, 0.12, 12.7, 12.8, 12.8], "r²SCAN+rVV10": [-0.87, 0.08, 13.0, 13.0, 13.1], "optB88-vdW": [-0.7, 0.16, 12.2, 12.4, 12.5], "RPBE": [-0.66, 0.16, 12.2, 12.3, 12.5], "bonds_at_the_saddle": "C–H 1.45 Å", "log10_prefactor": 13.8}, {"step": "cyclo[CCCH2CH2CHCHCH2CH2]* → cyclo[CCCH2CH2CCHCH2CH2]* + H*", "rev-vdW-DF2": [-0.44, 0.19, 11.9, 12.1, 12.3], "r²SCAN+rVV10": [-0.63, 0.16, 12.3, 12.4, 12.5], "optB88-vdW": [-0.42, 0.26, 11.2, 11.6, 11.8], "RPBE": [-0.45, 0.26, 11.2, 11.5, 11.8], "bonds_at_the_saddle": "C–H 1.53 Å", "log10_prefactor": 13.8}, {"step": "cyclo[CCCH2CH2CCHCH2CH2]* → cyclo[CCCH2CH2CCCH2CH2]* + H*", "rev-vdW-DF2": [-0.57, 0.11, 12.9, 12.9, 12.9], "r²SCAN+rVV10": [-0.53, 0.2, 11.9, 12.1, 12.2], "optB88-vdW": [-0.5, 0.18, 12.1, 12.2, 12.4], "RPBE": [-0.44, 0.22, 11.7, 11.9, 12.1], "bonds_at_the_saddle": "C–H 1.46 Å", "log10_prefactor": 13.9}, {"step": "cyclo[CCCH2CH2CCCH2CH2]* → cyclo[CCCH2CH2CCCH2CH]* + H*", "rev-vdW-DF2": [-0.18, 0.83, 6.0, 7.3, 8.2], "r²SCAN+rVV10": [-0.3, 0.66, 7.8, 8.8, 9.4], "optB88-vdW": [-0.1, 0.91, 5.2, 6.6, 7.6], "RPBE": [-0.09, 0.88, 5.4, 6.8, 7.8], "bonds_at_the_saddle": "C–H 1.55 Å", "log10_prefactor": 14.6}, {"step": "cyclo[CCCH2CH2CCCH2CH]* → cyclo[CCCH2CH2CCCHCH]* + H*", "rev-vdW-DF2": [-0.14, 1.13, 3.8, 5.6, 6.9], "r²SCAN+rVV10": [-0.26, 1.06, 4.6, 6.3, 7.5], "optB88-vdW": [-0.09, 3.3, 5.2, 6.6], "RPBE": [-0.09, 1.17, 3.4, 5.3, 6.6], "bonds_at_the_saddle": "C–H 1.55 Å", "log10_prefactor": 15.6}, {"step": "cyclo[CCCH2CH2CCCHCH]* → cyclo[CCCH2CHCCCHCH]* + H*", "rev-vdW-DF2": [-0.08, 0.92, 4.6, 6.1, 7.1], "r²SCAN+rVV10": [-0.2, 0.89, 4.9, 6.3, 7.3], "optB88-vdW": [0.0, 1.01, 3.6, 5.3, 6.4], "RPBE": [0.04, 1.05, 3.3, 5.0, 6.2], "bonds_at_the_saddle": "C–H 1.35 Å", "log10_prefactor": 14.2}, {"step": "cyclo[CCCH2CHCCCHCH]* → CCH2CHCCCHCHC*", "rev-vdW-DF2": [-0.76, 1.25, 1.0, 3.2, 4.8], "r²SCAN+rVV10": [-0.9, 1.35, -0.1, 2.3, 4.0], "optB88-vdW": [-0.79, 1.19, 1.7, 3.8, 5.3], "RPBE": [-0.77, 1.22, 1.3, 3.5, 5.1], "bonds_at_the_saddle": "C–C 2.02 Å", "log10_prefactor": 14.2}, {"step": "CCH2CHCCCHCHC* → CCHCHCCCHCHC* + H*", "rev-vdW-DF2": [-0.18, 0.79, 6.2, 7.4, 8.3], "r²SCAN+rVV10": [-0.28, 0.78, 6.3, 7.5, 8.4], "optB88-vdW": [-0.1, 0.87, 5.3, 6.7, 7.7], "RPBE": [-0.06, 0.89, 5.1, 6.5, 7.5], "bonds_at_the_saddle": "C–H 1.47 Å", "log10_prefactor": 14.4}, {"step": "(Cp)* → CHCHCHCHCH*", "rev-vdW-DF2": [0.34, 0.94, 3.0, 4.7, 5.9], "r²SCAN+rVV10": [0.29, 0.91, 3.4, 5.0, 6.2], "optB88-vdW": [0.36, 0.99, 2.5, 4.3, 5.6], "RPBE": [0.38, 0.98, 2.6, 4.4, 5.6], "bonds_at_the_saddle": "C–C 1.98 Å", "log10_prefactor": 13.0}, {"step": "CHCHCHCHCH* → CHCHCCHCH* + H*", "note": "Its lowest proposed path had no saddle. Any further barrier is the height of a pose on that path over the lowest one.", "rev-vdW-DF2": [-0.85, 0.0, 13.0, 13.1, 13.1], "r²SCAN+rVV10": [-1.06, 0.0, 13.0, 13.1, 13.1], "optB88-vdW": [-0.8, 0.0, 13.0, 13.1, 13.1], "RPBE": [-0.77, 0.0, 13.0, 13.1, 13.1], "log10_prefactor": 13.1}, {"step": "CHCHCCHCH* → CHCHCCHC* + H*", "rev-vdW-DF2": [0.44, 1.2, 1.8, 3.9, 5.3], "r²SCAN+rVV10": [0.37, 1.21, 1.7, 3.8, 5.2], "optB88-vdW": [0.48, 1.25, 1.3, 3.4, 4.9], "RPBE": [0.5, 1.24, 1.3, 3.4, 4.9], "bonds_at_the_saddle": "C–H 1.46 Å", "log10_prefactor": 14.4}, {"step": "CHCHCCHC* → CHCCHC* + CH*", "rev-vdW-DF2": [-0.4, 1.25, 0.4, 2.7, 4.2], "r²SCAN+rVV10": [-0.44, 1.28, 0.2, 2.5, 4.1], "optB88-vdW": [-0.26, 1.3, -0.1, 2.2, 3.9], "RPBE": [-0.42, 1.24, 0.6, 2.8, 4.4], "bonds_at_the_saddle": "C–C 2.03 Å", "log10_prefactor": 13.7}, {"step": "CH* → C* + H*", "rev-vdW-DF2": [0.09, 1.03, 3.5, 5.2, 6.5], "r²SCAN+rVV10": [0.01, 1.06, 3.3, 5.0, 6.3], "optB88-vdW": [0.13, 1.09, 2.9, 4.8, 6.1], "RPBE": [0.14, 1.08, 3.0, 4.8, 6.1], "bonds_at_the_saddle": "C–H 1.46 Å", "log10_prefactor": 14.3}, {"step": "2 H* → H2*, with no saddle by assumption", "times": "11/2", "note": "Many starts of H2* fell apart as they relaxed on the learned potential PET-MAD, so the simulation lets it split and rejoin with no saddle, beside any path that has one. DFT didn't test that.", "reaction_energy_eV": {"rev-vdW-DF2": 1.24, "r²SCAN+rVV10": 1.51, "optB88-vdW": 1.13, "RPBE": 1.04}}, {"step": "H2* → H2(g)", "times": "11/2", "rev-vdW-DF2": [0.05, 0.05, 11.7, 11.6, 11.6], "r²SCAN+rVV10": [0.07, 0.07, 11.5, 11.5, 11.4], "optB88-vdW": [0.06, 0.06, 11.5, 11.5, 11.5], "RPBE": [-0.03, 0.0, 12.6, 12.3, 12.2], "log10_prefactor": 12.1}, {"step": "Ir* → Ir(s)", "reaction_energy_eV": {"rev-vdW-DF2": -0.85, "r²SCAN+rVV10": -0.91, "optB88-vdW": -0.74, "RPBE": -0.7}}]}, {"dose": "H2", "sum": "CCHCHCCCHCHC* + CHCCHC* + 23 H2(g) + C* → 13 CH4(g)", "steps": [{"step": "CCHCHCCCHCHC* → CHCHCCCHCHC* + C*", "rev-vdW-DF2": [-0.45, 1.45, -1.2, 1.4, 3.2], "r²SCAN+rVV10": [-0.53, 1.59, -2.7, 0.2, 2.2], "optB88-vdW": [-0.36, 1.48, -1.5, 1.2, 3.0], "RPBE": [-0.43, 1.39, -0.5, 2.0, 3.7], "bonds_at_the_saddle": "C–C 2.02 Å", "log10_prefactor": 14.2}, {"step": "CHCHCCCHCHC* → CCHCHCC* + C2H2*", "rev-vdW-DF2": [-0.05, 1.35, -0.7, 1.7, 3.4], "r²SCAN+rVV10": [-0.14, 1.39, -1.1, 1.4, 3.2], "optB88-vdW": [-0.06, 1.36, -0.9, 1.6, 3.3], "RPBE": [-0.1, 1.36, -0.9, 1.6, 3.3], "bonds_at_the_saddle": "C–C 2.02 Å", "log10_prefactor": 13.6}, {"step": "CCHCHCC* → CCHCHC* + C*", "rev-vdW-DF2": [-0.43, 1.38, -0.4, 2.0, 3.8], "r²SCAN+rVV10": [-0.5, 1.5, -1.7, 1.0, 2.9], "optB88-vdW": [-0.3, 1.49, -1.6, 1.1, 3.0], "RPBE": [-0.45, 1.35, -0.1, 2.3, 4.0], "bonds_at_the_saddle": "C–C 1.87 Å", "log10_prefactor": 14.2}, {"step": "CCHCHC* → 2 CHC*", "rev-vdW-DF2": [-0.29, 1.3, 0.1, 2.4, 4.0], "r²SCAN+rVV10": [-0.35, 1.35, -0.5, 1.9, 3.6], "optB88-vdW": [-0.3, 1.29, 0.2, 2.5, 4.1], "RPBE": [-0.27, 1.37, -0.6, 1.8, 3.5], "bonds_at_the_saddle": "C–C 2.00 Å", "log10_prefactor": 13.9}, {"step": "CHCCHC* → 2 CHC*", "rev-vdW-DF2": [-0.23, 1.36, -0.3, 2.1, 3.9], "r²SCAN+rVV10": [-0.32, 1.38, -0.5, 1.9, 3.7], "optB88-vdW": [-0.22, 1.4, -0.8, 1.7, 3.5], "RPBE": [-0.25, 1.36, -0.3, 2.1, 3.9], "bonds_at_the_saddle": "C–C 1.84 Å", "log10_prefactor": 14.1}, {"step": "H2(g) → H2*", "times": "23", "rev-vdW-DF2": [-0.05, 0.0, 5.8, 5.7, 5.7], "r²SCAN+rVV10": [-0.07, 0.0, 5.8, 5.7, 5.7], "optB88-vdW": [-0.06, 0.0, 5.8, 5.7, 5.7], "RPBE": [0.03, 0.03, 5.8, 5.7, 5.7]}, {"step": "H2* → 2 H*, with no saddle by assumption", "times": "23", "note": "Many starts of H2* fell apart as they relaxed on the learned potential PET-MAD, so the simulation lets it split and rejoin with no saddle, beside any path that has one. DFT didn't test that.", "reaction_energy_eV": {"rev-vdW-DF2": -1.24, "r²SCAN+rVV10": -1.51, "optB88-vdW": -1.13, "RPBE": -1.04}}, {"step": "CHC* + H* → C2H2*", "times": "4", "rev-vdW-DF2": [-0.21, 0.73, 5.1, 6.5, 7.4], "r²SCAN+rVV10": [-0.11, 0.81, 4.2, 5.8, 6.8], "optB88-vdW": [-0.27, 0.73, 5.1, 6.5, 7.4], "RPBE": [-0.26, 0.72, 5.2, 6.6, 7.5], "bonds_at_the_saddle": "C–H 1.47 Å", "log10_prefactor": 12.9}, {"step": "C2H2* → 2 CH*", "times": "5", "rev-vdW-DF2": [-0.46, 1.28, 0.3, 2.6, 4.2], "r²SCAN+rVV10": [-0.61, 1.28, 0.4, 2.7, 4.3], "optB88-vdW": [-0.34, 1.27, 0.4, 2.7, 4.3], "RPBE": [-0.44, 1.28, 0.3, 2.6, 4.2], "bonds_at_the_saddle": "C–C 2.02 Å", "log10_prefactor": 13.9}, {"step": "C* + H* → CH*", "times": "3", "rev-vdW-DF2": [-0.09, 0.95, 3.2, 4.9, 6.2], "r²SCAN+rVV10": [-0.01, 1.04, 2.1, 4.1, 5.5], "optB88-vdW": [-0.13, 0.96, 3.1, 4.9, 6.1], "RPBE": [-0.14, 0.94, 3.3, 5.0, 6.2], "bonds_at_the_saddle": "C–H 1.46 Å", "log10_prefactor": 13.3}, {"step": "CH* + H* → CH2*", "times": "13", "rev-vdW-DF2": [0.81, 1.09, 1.9, 3.9, 5.3], "r²SCAN+rVV10": [0.95, 1.15, 1.2, 3.3, 4.8], "optB88-vdW": [0.68, 1.08, 1.9, 3.9, 5.3], "RPBE": [0.71, 1.07, 2.0, 4.0, 5.4], "bonds_at_the_saddle": "C–H 1.45 Å", "log10_prefactor": 13.4}, {"step": "CH2* + H* → CH3*", "times": "13", "rev-vdW-DF2": [0.53, 7.2, 8.3, 9.0], "r²SCAN+rVV10": [0.46, 0.58, 6.7, 7.9, 8.7], "optB88-vdW": [0.54, 7.2, 8.2, 9.0], "RPBE": [0.36, 0.51, 7.5, 8.5, 9.2], "bonds_at_the_saddle": "C–H 1.55 Å", "log10_prefactor": 12.9}, {"step": "CH3* + H* → CH4*", "times": "13", "rev-vdW-DF2": [0.77, 5.6, 7.1, 8.2], "r²SCAN+rVV10": [0.62, 0.89, 4.2, 6.0, 7.3], "optB88-vdW": [0.26, 0.72, 6.0, 7.5, 8.5], "RPBE": [-0.02, 0.63, 7.0, 8.3, 9.3], "bonds_at_the_saddle": "C–H 1.43 Å", "log10_prefactor": 13.8}, {"step": "CH4* → CH4(g)", "times": "13", "rev-vdW-DF2": [0.14, 0.14, 11.2, 11.3, 11.3], "r²SCAN+rVV10": [0.2, 0.2, 10.6, 10.8, 10.9], "optB88-vdW": [0.18, 0.18, 10.8, 11.0, 11.1], "RPBE": [-0.11, 0.0, 13.0, 13.1, 13.1], "log10_prefactor": 12.6}]}]}, "competing_reactions": {"fastest_steps_of_each_reactant_and_ligand": {"Ir(cod)(Cp)*": [{"step": "Ir(cod)(Cp)* → Ir(cod)* + (Cp)*", "values": "as above"}, {"step": "Ir(cod)(Cp)* → Ir(cyclo[CCHCHCHCH])(cod)* + H*", "rev-vdW-DF2": [-3.67, 9.2, 9.8, 10.2], "r²SCAN+rVV10": [-4.01, 0.45, 8.6, 9.3, 9.7], "optB88-vdW": [-3.59, 0.27, 10.5, 10.8, 11.1], "RPBE": [-2.67, 0.42, 8.9, 9.5, 9.9], "bonds_at_the_saddle": "C–H 1.36 Å", "log10_prefactor": 13.2}, {"step": "Ir(cod)(Cp)* + H* → Ir(cod)* + CpH*", "note": "Its top isn't a converged saddle, but is held where a learned potential's was.", "rev-vdW-DF2": [-3.24, 8.1, 8.8, 9.3], "r²SCAN+rVV10": [-3.35, 0.42, 8.0, 8.7, 9.3], "optB88-vdW": [-3.31, 8.1, 8.8, 9.3], "RPBE": [-2.68, 0.36, 8.6, 9.2, 9.7], "log10_prefactor": 12.4}, {"step": "Ir(cod)(Cp)* → Ir(cod)Cp(g)", "rev-vdW-DF2": [1.78, 1.78, -1.1, 2.1, 4.4], "r²SCAN+rVV10": [2.21, 2.21, -5.7, -1.6, 1.1], "optB88-vdW": [1.71, 1.71, -0.5, 2.7, 4.8], "RPBE": [0.07, 0.07, 13.0, 13.1, 13.1], "log10_prefactor": 17.7}], "H2*": [{"step": "H2* → 2 H*, with no saddle by assumption", "values": "as above"}, {"step": "H2* → H2(g)", "values": "as above"}], "cod*": [{"step": "cod* → cyclo[CH2CH2CHCHCH2CHCHCH]* + H*", "rev-vdW-DF2": [-0.71, 0.35, 9.4, 10.0, 10.4], "r²SCAN+rVV10": [-0.87, 0.33, 9.7, 10.2, 10.6], "optB88-vdW": [-0.64, 0.4, 8.9, 9.6, 10.0], "RPBE": [-0.58, 0.43, 8.6, 9.3, 9.8], "bonds_at_the_saddle": "C–H 1.18 Å", "log10_prefactor": 13.1}, {"step": "cod* → cyclo[CCH2CH2CHCHCH2CH2CH]* + H*", "rev-vdW-DF2": [-0.25, 0.53, 9.2, 9.9, 10.5], "r²SCAN+rVV10": [-0.43, 0.51, 9.4, 10.1, 10.6], "optB88-vdW": [-0.1, 0.6, 8.5, 9.3, 9.9], "RPBE": [-0.06, 0.6, 8.5, 9.4, 10.0], "bonds_at_the_saddle": "C–H 1.51 Å", "log10_prefactor": 14.6}, {"step": "cod* → cod(g)", "rev-vdW-DF2": [2.84, 2.84, -11.4, -6.1, -2.4], "r²SCAN+rVV10": [3.3, 3.3, -16.3, -10.1, -5.8], "optB88-vdW": [2.72, 2.72, -10.1, -5.0, -1.5], "RPBE": [0.82, 0.82, 10.1, 11.7, 12.7], "log10_prefactor": 18.9}], "(Cp)*": [{"step": "(Cp)* → CHCHCHCHCH*", "values": "as above"}, {"step": "(Cp)* → cyclo[CCHCHCHCH]* + H*", "rev-vdW-DF2": [0.57, 1.29, 1.0, 3.2, 4.8], "r²SCAN+rVV10": [0.51, 1.31, 0.8, 3.0, 4.6], "optB88-vdW": [0.6, 1.32, 0.7, 2.9, 4.5], "RPBE": [0.62, 1.33, 0.7, 2.9, 4.5], "bonds_at_the_saddle": "C–H 1.62 Å", "log10_prefactor": 14.6}]}, "the_precursor_alone": {"about": "One dose and purge of the precursor on the clean face at 400 °C, in rev-vdW-DF2's simulation.", "gases_given_off_less_taken_up_per_nm2": {"H2(g)": 8.1, "Ir(cod)Cp(g)": -1.5}, "left_on_each_nm2": {"C*": 1.6, "CCHCHCCCHCHC*": 1.4, "CCHCHC*": 0.97, "CHCCHC*": 0.28, "CCHCHCC*": 0.13}, "one_of_its_routes": "Ir(cod)Cp(g) → Ir(s) + CCHCHCCCHCHC* + CHCCHC* + 11/2 H2(g) + C*", "steps": [{"step": "Ir(cod)Cp(g) → Ir(cod)(Cp)*", "values": "as above"}, {"step": "Ir(cod)(Cp)* → Ir(cod)* + (Cp)*", "values": "as above"}, {"step": "Ir(cod)* → Ir(cyclo[CCH2CH2CHCHCH2CH2CH])* + H*", "values": "as above"}, {"step": "Ir(cyclo[CCH2CH2CHCHCH2CH2CH])* → Ir* + cyclo[CCH2CH2CHCHCH2CH2CH]*", "values": "as above"}, {"step": "cyclo[CCH2CH2CHCHCH2CH2CH]* → cyclo[CCCH2CH2CHCHCH2CH2]* + H*", "values": "as above"}, {"step": "cyclo[CCCH2CH2CHCHCH2CH2]* → cyclo[CCCH2CH2CCHCH2CH2]* + H*", "values": "as above"}, {"step": "cyclo[CCCH2CH2CCHCH2CH2]* → cyclo[CCCH2CH2CCCH2CH2]* + H*", "values": "as above"}, {"step": "cyclo[CCCH2CH2CCCH2CH2]* → cyclo[CCCH2CH2CCCH2CH]* + H*", "values": "as above"}, {"step": "cyclo[CCCH2CH2CCCH2CH]* → cyclo[CCCH2CH2CCCHCH]* + H*", "values": "as above"}, {"step": "cyclo[CCCH2CH2CCCHCH]* → cyclo[CCCH2CHCCCHCH]* + H*", "values": "as above"}, {"step": "cyclo[CCCH2CHCCCHCH]* → CCH2CHCCCHCHC*", "values": "as above"}, {"step": "CCH2CHCCCHCHC* → CCHCHCCCHCHC* + H*", "values": "as above"}, {"step": "(Cp)* → CHCHCHCHCH*", "values": "as above"}, {"step": "CHCHCHCHCH* → CHCHCCHCH* + H*", "values": "as above"}, {"step": "CHCHCCHCH* → CHCHCCHC* + H*", "values": "as above"}, {"step": "CHCHCCHC* → CHCCHC* + CH*", "values": "as above"}, {"step": "CH* → C* + H*", "values": "as above"}, {"step": "2 H* → H2*, with no saddle by assumption", "times": "11/2", "values": "as above"}, {"step": "H2* → H2(g)", "times": "11/2", "values": "as above"}, {"step": "Ir* → Ir(s)", "values": "as above"}]}, "by_thermodynamics": {"about": "Each reactant's most favourable overall reaction by itself or with the film, whatever its rate, among the calculated solids and this network's gases, by rev-vdW-DF2's free energy at 300 °C.", "Ir(cod)Cp": {"reaction": "Ir(cod)Cp(g) → Ir(s) + 35/4 C(s) + 17/4 CH4(g)", "electronic energy, and free energy at 200, 300 and 400 °C with each gas at 1 bar, in eV": {"rev-vdW-DF2": [-5.72, -8.02, -8.45, -8.87], "r²SCAN+rVV10": [-5.9, -8.21, -8.64, -9.05], "optB88-vdW": [-5.9, -8.2, -8.63, -9.05], "RPBE": [-4.98, -7.28, -7.71, -8.12]}, "agreement": "The functionals agree on the sign at 300 °C, where they differ by up to 0.93 eV, or 11% of its mean size."}, "H2": "none"}, "decomposition_in_the_gas": {"method": "Single points in Gaussian bases in our DFT code, on PBE0-D3(BJ) structures, for the single steps that a search with the learned potential OrbMol-v2 found likeliest. Saddles have transition-state theory's rates, and bonds that break without one a ceiling, from rejoining at every collision. The rates are for 10 Pa of the vapour in 100 Pa of N2, and are forward ones alone, so less is lost where the products rejoin. Surfaces, chains and routes of several steps aren't counted, and can be far faster. Against 5 measured rates of silanes' and aluminium alkyls' eliminations at high pressure, the rates were off by a mean factor of 18.1 in ωB97M-V, 19.8 in PBE0-D3(BJ) and 86.0 in r²SCAN-D4. As free-energy barriers, in ωB97M-V, 8 differences between them of over 0.2 eV (0.68 on average) were 29% off, and 100% had the right sign. So ωB97M-V missed our pass mark (tenfold, with differences under 50% off and 85% right in sign). No transition metal's rate was checked, nor the slowing at low pressure. These rates aren't in the simulation.", "Ir(cod)Cp": {"fastest_at_400_°C": "Ir(cod)Cp → Ir(cyclo[CH2CH2CHCHCH2CHCHCH])Cp + H", "doubts": ["A cyclic diene can pass its hydrogens to the metal and on to another ligand, or lose them as H2, in several steps, which the total lacks."], "log10 of a ceiling on the calculated channels' forward rate per second at 200, 300 and 400 °C": {"ωB97M-V": [-25.0, -17.6, -12.3], "PBE0-D3(BJ)": [-23.2, -16.1, -11.0], "r²SCAN-D4": [-22.3, -15.3, -10.4], "ωB97M(2)": [-25.1, -17.7, -12.4]}}, "H2": {"fastest_at_400_°C": "H2 → 2 H", "log10 of a ceiling on the calculated channels' forward rate per second at 200, 300 and 400 °C": {"ωB97M-V": [-39.8, -31.6, -25.8], "PBE0-D3(BJ)": [-38.0, -30.1, -24.5], "r²SCAN-D4": [-39.4, -31.3, -25.6], "ωB97M(2)": [-39.8, -31.6, -25.8], "CCSD(T)": [-40.2, -31.9, -26.1]}}}}, "simulated_growth": {"about": "Simulated every 25 °C. Growth is the metal's atoms a nm² in the last cycle, and counts from 0.15. It's unlimited, as in chemical vapour deposition, if it's over 30 or if a dose of the precursor by itself still deposits over a quarter as much after 200 to 1,900 s of it, on the shared steps, which lack any traps or routes that this cycle's add. That deposit may then still be changing, by tenfold or more. What one reactant deposits otherwise is named at about that share, and etching is a net loss of the metal. Such rates assume an endless supply of gas. Self-limited growth needn't be saturated, since the cycle may clear the residues that stop a reactant by itself. A window is where growth is self-limited, the metal's share of the deposit is within 9 at.% of the film's, the precursor doesn't go on depositing with its residues, and no foreign solid is named. One is named only if it's favoured at the end of every dose (in unlimited growth, of the precursor's), among the elements and the incomplete set of compounds, nearly all binary, that were calculated. The face also has to hold over one atom a nm² of each of its foreign elements, even if only in whole ligands, so a solid may be favoured within a window too. Of several, the one that gains most for each of its atoms is named, though another may be more stable. Where the cycles swing, and no solid passes that test in all of them, one that passes it in over half of them is named. All four functionals put every checked deposition from a halide, a carbonyl or RuO4 too far uphill, by about half of its enthalpy's mean size, so a lack of growth, or etching, may be false even where they agree.", "doubt": "The precursor's carbon has no sink in the model's main runs, so any that stays shuts the face, and limits the growth by assumption. A lack of deposition by the precursor alone, or a window's upper end, is therefore no sign that it's stable. In the other limit, if its carbon can also become graphite with no barrier, which may be too easy, the precursor alone first goes on depositing at 300 °C in rev-vdW-DF2. Only bare C atoms and chains become graphite, so any other fragments can jam the face, and delay that by over 100 K.", "rev-vdW-DF2": {"outcomes": {"50 to 275 °C": "no growth of Ir", "300 to 650 °C": "self-limited growth"}, "°C": [100, 150, 200, 250, 300, 350, 400], "Ir in a cycle": [0, 0, 0, 0.095, 0.26, 0.51, 0.62], "Ir from the precursor alone, with no sink for its carbon": [0, 0, 0, 0, 0, 0, 0], "Ir from the precursor alone, if its residues can form solids, and its carbon graphite, with no barrier": [0, 0, 0, 0, 1.8, 3.3, 51], "earlier_cycles_that_did_grow_where_the_last_doesn't,_if_ten_or_more": {"275 °C": 48}, "C left in broken ligands by its first dose": [19, 22, 22, 22, 22, 21, 19], "at_275_°C_where_the_cycles_give_no_growth": {"left_on_each_nm2": {"C*": 6.2}, "most_limiting_step": "CH3* + H* → CH4*, in the dose and purge of H2. Its barrier on the bare face is 0.77 eV. Made ten times faster both ways, it raises the growth a few cycles later from 0.15 to 0.72, the most of 31 tried that pile up no residue. Over the last 20 of 200 more cycles the mean growth is 0.71 with that haste, and 0.15 without."}}, "r²SCAN+rVV10": {"outcomes": {"50 to 250 °C": "no growth of Ir", "275 to 650 °C": "self-limited growth"}, "°C": [100, 150, 200, 250, 300, 350, 400], "Ir in a cycle": [0, 0, 0, 0.032, 0.55, 0.86, 0.93], "Ir from the precursor alone, with no sink for its carbon": [0, 0, 0, 0, 0, 0, 0], "Ir from the precursor alone, if its residues can form solids, and its carbon graphite, with no barrier": [0, 0, 0, 0, 0.67, 0.011, 3.9], "C left in broken ligands by its first dose": [21, 22, 22, 22, 22, 22, 21], "at_250_°C_where_the_cycles_give_no_growth": {"left_on_each_nm2": {"H*": 1.5, "CHCHCCCHCHC*": 1.4, "CCHCHC*": 1.0, "CHCCHC*": 0.59}, "most_limiting_step": "C2H2* → 2 CH*, in the dose and purge of H2. Its barrier on the bare face is 1.28 eV. Made ten times faster both ways, it raises the growth a few cycles later from 0.032 to 0.086, the most of 22 tried that pile up no residue. Over the last 20 of 200 more cycles the mean growth is 0.048 with that haste, and 0.032 without."}}, "optB88-vdW": {"outcomes": {"50 to 200 °C": "no growth of Ir", "225 to 250 °C": "no growth of Ir, with solid C favoured", "275 to 450 °C": "self-limited growth", "475 to 650 °C": "self-limited growth, with solid C favoured"}, "°C": [100, 150, 200, 250, 300, 350, 400], "Ir in a cycle": [0, 0, 0, 0, 0.51, 0.86, 0.89], "Ir from the precursor alone, with no sink for its carbon": [0, 0, 0, 0, 0, 0, 0], "Ir from the precursor alone, if its residues can form solids, and its carbon graphite, with no barrier": [0, 0, 0.006, 0, 0.0053, 2.8, 24], "C left in broken ligands by its first dose": [14, 22, 22, 22, 22, 21, 20], "at_250_°C_where_the_cycles_give_no_growth": {"left_on_each_nm2": {"CCHCHCCCHCHC*": 1.3, "CHCHCCCHCHC*": 0.99, "CCHCHC*": 0.76, "CHCCHC*": 0.25}, "most_limiting_step": "None was confirmed. Making CCHCHC* → 2 CHC* ten times faster both ways raises the growth a few cycles later from 0.00044 to 0.014, the most of 1 tried that pile up no residue, but that gain fades. Over the last 20 of 200 more cycles the mean growth is 0.0005 with that haste, and 0.00042 without. No other step was followed so long."}}, "RPBE": {"outcomes": {"50 to 400 °C": "no growth of Ir", "425 to 575 °C": "no growth of Ir, with solid C favoured", "600 to 650 °C": "no growth of Ir"}, "°C": [100, 150, 200, 250, 300, 350, 400], "Ir in a cycle": [0, 0, 0.0053, 0.008, 0.011, 0.016, 0.022], "Ir from the precursor alone, with no sink for its carbon": [0, 0, 0.013, 0, 0, 0, 0], "Ir from the precursor alone, if its residues can form solids, and its carbon graphite, with no barrier": [0, 0, 0.013, 0.009, 0.011, 0.016, 0.022], "C left in broken ligands by its first dose": [0.15, 0.24, 0.33, 0.42, 0.51, 0.63, 0.76], "at_400_°C_where_the_cycles_give_no_growth": {"left_on_each_nm2": {"C*": 5.7}, "most_limiting_step": "Ir(cod)(Cp)* → Ir(cod)* + (Cp)*, in the dose and purge of Ir(cod)Cp. Its barrier on the bare face is 0.19 eV. Made ten times faster both ways, it raises the growth a few cycles later from 0.022 to 0.036, the most of 41 tried that pile up no residue. Over the last 20 of 200 more cycles the mean growth is 0.036 with that haste, and 0.022 without."}}, "rev-vdW-DF2, if every adsorbate crowds every other": {"50 to 150 °C": "no growth of Ir", "175 to 250 °C": "no growth of Ir, with solid C favoured", "275 to 350 °C": "self-limited growth, with solid C favoured", "375 to 600 °C": "self-limited growth", "625 to 650 °C": "no growth of Ir"}}, "one_simulated_cycle": {"about": "Cycle 8 of rev-vdW-DF2's simulation at 350 °C, on each nm². Only the largest amounts are given.", "doses": [{"dose": "Ir(cod)Cp", "gases_given_off_less_taken_up": {"H2(g)": 2.7, "Ir(cod)Cp(g)": -0.51}, "left_after_its_purge": {"C*": 4.8, "CCHCHCCCHCHC*": 0.52, "CHCCHC*": 0.3, "CCHCHC*": 0.25}}, {"dose": "H2", "gases_given_off_less_taken_up": {"H2(g)": -12, "CH4(g)": 6.5, "C2H4(g)": 0.035}, "left_after_its_purge": {"C*": 4.7}}]}, "simulated_window_up_to_400_°C": {"rev-vdW-DF2": "300 to 400 °C", "r²SCAN+rVV10": "275 to 400 °C", "optB88-vdW": "275 to 400 °C", "RPBE": "none", "agreement": "The functionals disagree on whether there is one.", "rev-vdW-DF2, if every adsorbate crowds every other": "375 to 400 °C", "rev-vdW-DF2, if the steps whose tops weren't found have no barrier": "300 to 400 °C", "what the precursor's own deposition leaves of each window if its carbon can also become graphite with no barrier": {"rev-vdW-DF2": "none", "r²SCAN+rVV10": "275 and 350 to 375 °C", "optB88-vdW": "275 to 300 °C"}, "caveat": "Within rev-vdW-DF2's window, a long dose of the precursor by itself favours solid C. It might go on decomposing on that solid, which the model can't show, so a real window may end far lower.", "solids_within_a_cycle": "At 350 °C rev-vdW-DF2 favours solid C after Ir(cod)Cp, by 1.03 eV an atom. The model keeps such atoms on top, for another dose to remove, so a real film may be less pure, or that solid."}}